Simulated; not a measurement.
{"formula": "C10H19Br2N3", "space_group": "P2_1", "property": "electric field gradients and quadrupole couplings", "method": {"name": "r²SCAN+rVV10", "program": "dft", "known_error": "In our tests on 74 crystals, 83 quadrupole couplings of various elements lay typically 10% from the measured ones, and within 25% four times in five, though small ones can be far off."}, "notes": ["The gradients are for atoms at rest. Vzz is the tensor's principal value of largest size. A coupling is the size of eQVzz/h, for the isotope's tabulated quadrupole moment Q (Stone, IAEA, INDC(NDS)-0833, 2021). A site's number counts its element's sites in the structure's order.", "Our tests had no ²H, and no ¹⁴N in a molecule. Where water or a CH₃, NH₃ or NH₄ group turns, a measured coupling is an average, and can be far smaller.", "The remaining notes are on the crystal's structure and ground state.", "In a crystal of molecules, the gap in r²SCAN+rVV10 was typically 35 to 45% narrower than by G₀W₀ in our tests."], "caution": "Some of these results are doubtful; see the notes after them.", "structure": {"cell": {"a": 5.82, "b": 12.429, "c": 9.55, "beta": 99.17}, "sites": [["C", "2a", 0.0091, 0, 0.0607], ["C", "2a", 0.0467, 0.1324, 0.2479], ["C", "2a", 0.0821, 0.5838, 0.8733], ["C", "2a", 0.2343, 0.9626, 0.1132], ["C", "2a", 0.2504, 0.6576, 0.2977], ["C", "2a", 0.3561, 0.0115, 0.2294], ["C", "2a", 0.3545, 0.1034, 0.5628], ["C", "2a", 0.4015, 0.1367, 0.826], ["C", "2a", 0.4093, 0.1432, 0.4208], ["C", "2a", 0.4854, 0.1672, 0.6879], ["H", "2a", 0.0527, 0.2607, 0.3873], ["H", "2a", 0.0931, 0.4621, 0.0311], ["H", "2a", 0.1929, 0.7469, 0.7373], ["H", "2a", 0.1693, 0.7054, 0.2071], ["H", "2a", 0.1676, 0.1099, 0.5645], ["H", "2a", 0.1831, 0.6877, 0.3907], ["H", "2a", 0.1925, 0.5742, 0.279], ["H", "2a", 0.254, 0.6158, 0.911], ["H", "2a", 0.212, 0.1393, 0.8149], ["H", "2a", 0.2694, 0.9429, 0.5205], ["H", "2a", 0.3151, 0.8988, 0.061], ["H", "2a", 0.3885, 0.2304, 0.4136], ["H", "2a", 0.4103, 0.6258, 0.5888], ["H", "2a", 0.4589, 0.0561, 0.862], ["H", "2a", 0.4282, 0.9561, 0.6799], ["H", "2a", 0.4357, 0.2511, 0.6644], ["H", "2a", 0.4689, 0.1936, 0.9096], ["H", "2a", 0.4387, 0.4653, 0.4606], ["H", "2a", 0.5318, 0.9883, 0.2748], ["N", "2a", 0.0444, 0.7118, 0.6845], ["N", "2a", 0.2645, 0.0942, 0.2969], ["N", "2a", 0.4081, 0.9855, 0.5762], ["Br", "2a", 0.1162, 0.4076, 0.5503], ["Br", "2a", 0.4636, 0.3276, 0.1531]], "relaxed_in": "r²SCAN+rVV10", "starting_structure": "a measured one from the Crystallography Open Database"}, "values": {"sites": {"C1": {"Vzz_1e21_V_per_m2": 4.36, "asymmetry": 0.09}, "C2": {"Vzz_1e21_V_per_m2": -2.79, "asymmetry": 0.65}, "C3": {"Vzz_1e21_V_per_m2": 1.93, "asymmetry": 0.8}, "C4": {"Vzz_1e21_V_per_m2": 2.59, "asymmetry": 0.23}, "C5": {"Vzz_1e21_V_per_m2": 0.52, "asymmetry": 0.33}, "C6": {"Vzz_1e21_V_per_m2": -3.57, "asymmetry": 0.32}, "C7": {"Vzz_1e21_V_per_m2": 3.78, "asymmetry": 0.29}, "C8": {"Vzz_1e21_V_per_m2": 0.82, "asymmetry": 0.36}, "C9": {"Vzz_1e21_V_per_m2": 3.7, "asymmetry": 0.37}, "C10": {"Vzz_1e21_V_per_m2": 1.12, "asymmetry": 0.82}, "H1": {"Vzz_1e21_V_per_m2": 3.29, "asymmetry": 0.18, "isotope": "2H", "quadrupole_coupling_size_MHz": 0.228, "highest_NQR_line_MHz": 0.181}, "H2": {"Vzz_1e21_V_per_m2": 2.73, "asymmetry": 0.04, "isotope": "2H", "quadrupole_coupling_size_MHz": 0.188, "highest_NQR_line_MHz": 0.143}, "H3": {"Vzz_1e21_V_per_m2": 2.99, "asymmetry": 0.2, "isotope": "2H", "quadrupole_coupling_size_MHz": 0.206, "highest_NQR_line_MHz": 0.165}, "H4": {"Vzz_1e21_V_per_m2": 2.79, "asymmetry": 0.03, "isotope": "2H", "quadrupole_coupling_size_MHz": 0.193, "highest_NQR_line_MHz": 0.146}, "H5": {"Vzz_1e21_V_per_m2": 2.59, "asymmetry": 0.05, "isotope": "2H", "quadrupole_coupling_size_MHz": 0.179, "highest_NQR_line_MHz": 0.137}, "H6": {"Vzz_1e21_V_per_m2": 2.78, "asymmetry": 0.04, "isotope": "2H", "quadrupole_coupling_size_MHz": 0.192, "highest_NQR_line_MHz": 0.146}, "H7": {"Vzz_1e21_V_per_m2": 2.73, "asymmetry": 0.04, "isotope": "2H", "quadrupole_coupling_size_MHz": 0.189, "highest_NQR_line_MHz": 0.143}, "H8": {"Vzz_1e21_V_per_m2": 2.82, "asymmetry": 0.08, "isotope": "2H", "quadrupole_coupling_size_MHz": 0.195, "highest_NQR_line_MHz": 0.15}, "H9": {"Vzz_1e21_V_per_m2": 2.82, "asymmetry": 0.03, "isotope": "2H", "quadrupole_coupling_size_MHz": 0.195, "highest_NQR_line_MHz": 0.148}, "H10": {"Vzz_1e21_V_per_m2": 2.67, "asymmetry": 0.04, "isotope": "2H", "quadrupole_coupling_size_MHz": 0.184, "highest_NQR_line_MHz": 0.14}, "H11": {"Vzz_1e21_V_per_m2": 2.77, "asymmetry": 0.08, "isotope": "2H", "quadrupole_coupling_size_MHz": 0.191, "highest_NQR_line_MHz": 0.147}, "H12": {"Vzz_1e21_V_per_m2": 2.63, "asymmetry": 0.08, "isotope": "2H", "quadrupole_coupling_size_MHz": 0.182, "highest_NQR_line_MHz": 0.14}, "H13": {"Vzz_1e21_V_per_m2": 2.61, "asymmetry": 0.09, "isotope": "2H", "quadrupole_coupling_size_MHz": 0.181, "highest_NQR_line_MHz": 0.139}, "H14": {"Vzz_1e21_V_per_m2": 2.67, "asymmetry": 0.04, "isotope": "2H", "quadrupole_coupling_size_MHz": 0.185, "highest_NQR_line_MHz": 0.14}, "H15": {"Vzz_1e21_V_per_m2": 2.52, "asymmetry": 0.02, "isotope": "2H", "quadrupole_coupling_size_MHz": 0.174, "highest_NQR_line_MHz": 0.131}, "H16": {"Vzz_1e21_V_per_m2": 2.6, "asymmetry": 0.03, "isotope": "2H", "quadrupole_coupling_size_MHz": 0.18, "highest_NQR_line_MHz": 0.136}, "H17": {"Vzz_1e21_V_per_m2": 2.73, "asymmetry": 0.03, "isotope": "2H", "quadrupole_coupling_size_MHz": 0.189, "highest_NQR_line_MHz": 0.143}, "H18": {"Vzz_1e21_V_per_m2": 2.58, "asymmetry": 0.04, "isotope": "2H", "quadrupole_coupling_size_MHz": 0.179, "highest_NQR_line_MHz": 0.136}, "H19": {"Vzz_1e21_V_per_m2": 2.64, "asymmetry": 0.11, "isotope": "2H", "quadrupole_coupling_size_MHz": 0.183, "highest_NQR_line_MHz": 0.142}, "N1": {"Vzz_1e21_V_per_m2": -6.96, "asymmetry": 0.46, "isotope": "14N", "quadrupole_coupling_size_MHz": 3.44, "highest_NQR_line_MHz": 2.97}, "N2": {"Vzz_1e21_V_per_m2": -5.45, "asymmetry": 0.17, "isotope": "14N", "quadrupole_coupling_size_MHz": 2.7, "highest_NQR_line_MHz": 2.14}, "N3": {"Vzz_1e21_V_per_m2": 1.97, "asymmetry": 0.25, "isotope": "14N", "quadrupole_coupling_size_MHz": 0.973, "highest_NQR_line_MHz": 0.79}, "Br1": {"Vzz_1e21_V_per_m2": 6.32, "asymmetry": 0.53, "Vzz_axis": "at 25° to the line to its nearest atom, an H", "isotope": "79Br", "quadrupole_coupling_size_MHz": 47.2, "highest_NQR_line_MHz": 24.7}, "Br2": {"Vzz_1e21_V_per_m2": -4.94, "asymmetry": 0.23, "Vzz_axis": "at 90° to the line to its nearest atom, an H", "isotope": "79Br", "quadrupole_coupling_size_MHz": 36.9, "highest_NQR_line_MHz": 18.6}}}, "ground_state": {"method": "r²SCAN+rVV10", "program": "dft", "energy_above_hull_meV_per_atom": 118, "magnetic_order": "none"}, "notes_on_the_results": {"notes": ["By Löwdin's projections, Br1's p orbital along the axis of Vzz holds 1.84 electrons, and the two across it 1.92 each on average; Br2's p orbital along the axis of Vzz holds 1.94 electrons, and the two across it 1.88 each on average. These counts move charge from anions to cations, so they compare only between sites with like neighbours, and to about 0.03 electron. In our tests an imbalance of under 0.2 electron followed the gradient poorly.", "Where the asymmetry is near 1, Vzz's sign and axis say little."]}, "run_times": {"this_property": ["r²SCAN+rVV10 single point with electric field gradients (68 atoms, 60 k-points): 24 s on 16 vCPUs (AMD EPYC).", "r²SCAN+rVV10 single point (68 atoms, 60 k-points): 53 s on 16 vCPUs (AMD EPYC).", "Together these used 21 vCPU-minutes."]}}